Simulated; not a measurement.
{"formula": "BaNiRuP2", "space_group": "I-4m2", "property": "Mössbauer parameters", "of": {"nucleus": "99Ru"}, "method": {"name": "r²SCAN", "program": "dft", "known_error": "In our tests its isomer shifts missed 11 measured ones by 0.06 mm/s on average, of a range of 1.9."}, "notes": ["The parameters are for atoms at rest. Velocities are for the γ ray of 89.4 keV. The coupling is eQVzz, for the excited level's tabulated quadrupole moment Q of +231 mb (Stone, IAEA, INDC(NDS)-0833, 2021).", "The hyperfine field rests on the calculated magnetic order, leaves out its orbital and dipolar parts, which can be as large, and isn't given as a value. In our tests on two oxides, with parallel spins, it was 0.9 and 2.9 times the measured one.", "The isomer shift is against Ru metal, from the density at the nucleus by a straight line that is fitted to the measured shifts of 11 sites. Four of those are complex ions, which we calculated in salts of our own choice. We haven't compared this nucleus's calculated couplings with measured ones.", "The gradients are those of the magnetic state, whose order, uneven filling of the orbitals or slight distortion can give a site a gradient or an asymmetry that the structure's symmetry forbids."], "caution": "The crystal's structure or ground state is in some doubt; see the notes after the results.", "structure": {"cell": {"a": 3.872, "c": 12.713}, "sites": [["Ba", "2a", 0, 0, 0], ["Ni", "2c", 0, 0.5, 0.25], ["Ru", "2d", 0, 0.5, 0.75], ["P", "4e", 0, 0, 0.346]], "relaxed_in": "r²SCAN", "starting_structure": "a calculated one from the Alexandria database"}, "values": {"sites": {"Ru": {"isomer_shift_mm_per_s": -0.27, "quadrupole_coupling_mm_per_s": -0.06, "Vzz_1e21_V_per_m2": -0.73, "asymmetry": 0, "Vzz_axis": "along c", "contact_hyperfine_field_T": null}}}, "ground_state": {"method": "r²SCAN", "program": "dft", "energy_above_hull_meV_per_atom": 37, "magnetic_order": "ferromagnetic", "kind_of_order_is_decided_in_this_method": false}, "notes_on_the_results": {"notes": ["At Ru the calculation gives a contact hyperfine field of +1.1 T, counted as positive along the crystal's net spin moment.", "By Löwdin's projections, Ru's d orbitals hold 7.45 electrons, and dxy + dx²−y² − (dxz + dyz)/2 − dz² is −0.22, with z along the axis of Vzz. These counts move charge from anions to cations, so they compare only between sites with like neighbours, and to about 0.03 electron. A positive imbalance makes Vzz more positive, but uneven p orbitals, which aren't counted, often outweigh it.", "The remaining notes are on the crystal's structure and ground state.", "The magnetic order is undecided, since the lowest states are too close to rank with confidence. DFT often gives a metal weak moments that the real one lacks, so this one's may not be real."]}, "run_times": {"this_property": ["r²SCAN single point with electric field gradients (5 atoms, 3,969 k-points, spin-polarised): 43 s on 16 vCPUs (AMD EPYC).", "r²SCAN single point with electric field gradients (5 atoms, 1,944 k-points, spin-polarised): 95 s on 4 vCPUs (AMD EPYC).", "r²SCAN single point (5 atoms, 972 k-points, spin-polarised): 63 s on 4 vCPUs (AMD EPYC).", "Together these used 22 vCPU-minutes."]}}